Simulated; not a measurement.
{"formula": "Cr2SiO4", "space_group": "Fddd", "property": "the bulk modulus, at the volume where the RPA's energy is least", "method": {"name": "the RPA on the bulk modulus, starting from the crystal as relaxed in r²SCAN+U (U = 1 eV on Cr)", "program": "VASP 6.6.1; our DFT code", "in_general": "Exact exchange plus correlation in the random-phase approximation (RPA), on r²SCAN's orbitals (usually PBEsol's with Na), at five volumes, without vibrations. The ground state's method gives the curve's shape. Against measurements listed by Goldzak et al. (2022) and Levämäki et al. (2014), it missed on average by 2% for seven simple insulators, 4% for ten nonmagnetic transition metals and 7% for five soft metals. r²SCAN missed by 3, 8 and 6%. VASP gives the exchange and correlation energies, or our DFT code for a soft metal, and the other repeats them only in a separate check. Our own scripts choose the cells, combine and extrapolate the runs, and fit the curve.", "caveats": ["The error is judged from the energies' scatter and their changes with the settings, and from the error of the volume, on which a modulus depends steeply. It leaves out the RPA's own error."]}, "notes": ["VASP calculated the energy by the RPA, with exact exchange, on r²SCAN's orbitals, at 9.00, 9.95, 10.99, 12.15 and 13.43 Å³ per atom. The cell's shape changes as it does under a slight pressure in r²SCAN+U. At each volume, r²SCAN+U relaxed the atoms.", "The exact exchange has a correction for the frozen outer core of Si, from separate runs with and without those shells in the valence.", "The error is judged from the energies' scatter and their changes with the settings, and from the error of the volume, on which a modulus depends steeply. It leaves out the RPA's own error. The calculations went as far as 54 k-points, with reduced cutoffs on the finest mesh."], "caution": "Some of these results are doubtful; see the notes after them.", "values": {"bulk_modulus_by_the_RPA_in_GPa": null}, "structure": {"origin_choice": 2, "cell": {"a": 5.686, "b": 9.687, "c": 11.179}, "sites": [["Cr", "16f", 0.125, 0.4827, 0.125], ["Si", "8a", 0.125, 0.125, 0.125], ["O", "32h", 0.0434, 0.2706, 0.4509]], "relaxed_in": "r²SCAN+U (U = 1 eV on Cr)", "starting_structure": "a measured one from the Crystallography Open Database"}, "notes_on_the_results": {"notes": ["Bulk modulus by the RPA: 90 ± 21 GPa, at zero pressure and without vibrations. That is at 11.03 Å³ per atom, where its energy is least.", "This result is too unsure to count as a result, since its error is over 15% of the modulus.", "From the same cells r²SCAN+U gives 93 GPa, at its own 10.99 Å³ per atom. The two methods' own moduli differ by no more than the error, so this doesn't settle which is the larger.", "Both methods' values here are for a cell whose shape is free, which is Reuss's bound. This crystal yields unevenly, so in r²SCAN+U Hill's mean, which a ground state's stiffness gives, is about 33% higher. That difference comes from the definition, and not from the method.", "At those volumes the RPA's energy lies 202, 40, 0, 27 and 83 meV per atom above the lowest of them, and r²SCAN+U's figures are 207, 41, 0, 24 and 84.", "It was run with spin, in the magnetic order that it was relaxed in. r²SCAN's orbitals give it up to 3.1 μB on an atom at the smallest volume, and 3.3 at the largest.", "r²SCAN+U's curve is scaled and tilted to fit the RPA's energies, which scatter about it by 2.4 meV per atom. The symmetry is kept, so nothing here tests whether the crystal is stable."]}, "run_times": {"this_calculation": ["Our DFT code, r²SCAN+U relaxation in a fixed cell, 8 runs (14 atoms, 240 k-points, spin-polarised): from 17 s (1 step) to 65 s (5 steps) on 16 vCPUs (AMD EPYC), summing to 4.7 min."]}}